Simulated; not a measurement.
{"formula": "Rh2Sb", "space_group": "Pnma", "property": "electric field gradients and quadrupole couplings", "method": {"name": "r²SCAN", "program": "dft", "known_error": "In our tests on 74 crystals, 83 quadrupole couplings of various elements lay typically 10% from the measured ones, and within 25% four times in five, though small ones can be far off."}, "notes": ["The gradients are for atoms at rest. Vzz is the tensor's principal value of largest size. A coupling is the size of eQVzz/h, for the isotope's tabulated quadrupole moment Q (Stone, IAEA, INDC(NDS)-0833, 2021). A site's number counts its element's sites in the structure's order.", "Spin–orbit coupling is left out, which can move the gradients at and beside Sb. In our tests it moved some heavy elements' by next to nothing, and Bi's in Bi₂Se₃ by over half."], "caution": "Some of these results are doubtful; see the notes after them.", "values": {"sites": {"Rh1": {"Vzz_1e21_V_per_m2": -2.43, "asymmetry": 0.67}, "Rh2": {"Vzz_1e21_V_per_m2": 2.52, "asymmetry": 0.41}, "Sb": {"Vzz_1e21_V_per_m2": 10.5, "asymmetry": 0.52, "Vzz_axis": "at 30° to its shortest bond (to Rh)", "isotope": "121Sb", "quadrupole_coupling_size_MHz": 138, "highest_NQR_line_MHz": 39.5}}}, "structure": {"cell": {"a": 5.803, "b": 4.171, "c": 7.971}, "sites": [["Rh", "4c", 0.04, 0.25, 0.1987], ["Rh", "4c", 0.1583, 0.25, 0.5691], ["Sb", "4c", 0.2171, 0.25, 0.8917]], "relaxed_in": "r²SCAN", "starting_structure": "a measured one from the Crystallography Open Database"}, "ground_state": {"method": "r²SCAN", "program": "dft", "energy_above_hull_meV_per_atom": 4, "magnetic_order": "none"}, "notes_on_the_results": {"notes": ["By Löwdin's projections, Sb's p orbital along the axis of Vzz holds 1.01 electrons, and the two across it 1.10 each on average. These counts move charge from anions to cations, so they compare only between sites with like neighbours, and to about 0.03 electron. In our tests an imbalance of under 0.2 electron followed the gradient poorly.", "At Rh1 and Rh2, a coarser mesh of k-points may change the gradient by up to a quarter, or by 0.04 × 10²¹ V/m² where it is small."]}, "run_times": {"this_property": ["r²SCAN single point with electric field gradients, 2 runs (12 atoms): 9 s (480 k-points) and 18 s (960 k-points) on 16 vCPUs (AMD EPYC).", "r²SCAN single point (12 atoms, 480 k-points): 13 s on 16 vCPUs (AMD EPYC).", "Together these used 11 vCPU-minutes."]}}